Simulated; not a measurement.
{"formula": "HgGeF6", "space_group": "R-3", "property": "band gap", "method": {"name": "HSE06, without phonons or spin–orbit coupling, but for the values that name the coupling", "program": "dft"}, "notes": ["The change that spin–orbit coupling makes to the gap is from HSE06 made self-consistent with it.", "Coordinates of k are in the reciprocal axes of the conventional cell."], "values": {"band_gap_eV": 4.91, "gap_type": "indirect", "valence_top_at": "zone-boundary point k = (0, 0.5, 1)", "conduction_bottom_at": "Γ", "least_direct_gap_eV": 4.96, "least_direct_gap_at": "Γ", "band_gap_with_spin_orbit_eV": 4.81, "gap_type_with_spin_orbit": "indirect, but nearly direct", "least_direct_gap_with_spin_orbit_eV": 4.82}, "structure": {"cell": {"a": 5.103, "c": 14.248}, "sites": [["Hg", "3a", 0, 0, 0], ["Ge", "3b", 0, 0, 0.5], ["F", "18f", 0.017, 0.2965, 0.4269]], "relaxed_in": "r²SCAN", "starting_structure": "a calculated one, made by putting other elements into a structure from the Materials Project or the Crystallography Open Database and relaxing it with the learned potential PET-OMat"}, "ground_state": {"method": "r²SCAN", "program": "dft", "energy_above_hull_meV_per_atom": 0, "band_gap_eV": 3.44, "band_gap_with_spin_orbit_eV": 3.35, "magnetic_order": "none"}, "notes_on_the_results": {"on_the_method": {"known_error": "In our tests on ten ionic halides to which it gave 4 to 6 eV, HSE06 was 1.1 to 2.6 eV narrower than the measured band gap."}}, "run_times": {"this_property": ["HSE06 single point (8 atoms, 4×4×4 k-mesh): 9 s on 16 vCPUs (AMD EPYC).", "HSE06 single point with band energies (8 atoms, 50 k-points, bands at 1 k-point): 8 s on 16 vCPUs (AMD EPYC).", "HSE06+SOC single point with band energies (8 atoms, 50 k-points, bands at 1 k-point): 32 s on 16 vCPUs (AMD EPYC).", "Together these used 13 vCPU-minutes."]}}